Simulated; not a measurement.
{"material": "amorphous Hf₄₉Si₂₆La₂₅ oxide", "nominal_atomic_percent": {"Hf": 17.04, "La": 8.7, "O": 65.22, "Si": 9.04}, "how_its_cells_were_made": "The learned potential PET-MAD-S 1.6 cooled 6 melts of about 100 atoms (starting temperature 4400 to 4500 K) at 96 to 99 K/ps, with its pressure corrected to DFT's, to 45% of their starting temperature, and then to 300 K in a few ps. VASP, in r²SCAN+rVV10 without spin, then relaxed each glass's atoms and volume at 0 K. Springs kept the hot anions from pairing. So fast a quench leaves more disorder than a real glass has, and the composition may really crystallise or unmix.", "cell": "Number 1 of 6. One cell's values scatter about the glass's.", "atoms_in_the_cell": {"Hf": 17, "La": 8, "O": 64, "Si": 9}, "structure": {"method": "A learned potential's quench, last relaxed in r²SCAN+rVV10 by our DFT code.", "cubic_cell_side_angstrom": 10.93, "positions_angstrom": {"Hf": [[0.1, 2.16, 10.17], [1.66, 7.68, 5.64], [1.26, 9.25, 0.42], [9.85, 8.34, 3.6], [9.66, 2.58, 7.24], [8.14, 4.85, 2.65], [3.15, 1.06, 10.91], [3.53, 8.19, 8.54], [9.06, 8.32, 10.75], [8.39, 4.73, 9.55], [7.45, 2.02, 0.43], [7.94, 0.19, 8.48], [7.06, 8.01, 2.63], [4.23, 5.41, 7.22], [1.97, 2.41, 6.12], [4.8, 2.9, 2.15], [9.74, 10.91, 1.82]], "La": [[5.52, 6.07, 0.2], [7.35, 7.69, 7.71], [0.47, 6.36, 8.82], [0.55, 5.84, 1.68], [5.55, 2.34, 5.75], [2.32, 10.57, 3.69], [0.33, 10.11, 7.78], [5.51, 9.78, 0.35]], "O": [[6.59, 6.05, 2.56], [2.34, 2.79, 10.02], [2.99, 10.3, 1.11], [2.29, 7.69, 1.37], [3.62, 9.78, 7.34], [5.98, 4.59, 6.55], [2.51, 6.73, 7.53], [9.15, 6.73, 2.48], [6.18, 9.95, 2.78], [2.84, 1.98, 2.0], [7.44, 2.97, 9.71], [0.9, 1.65, 7.55], [0.34, 9.28, 2.36], [8.7, 4.72, 0.63], [9.52, 1.7, 0.53], [7.79, 1.73, 7.2], [7.98, 8.38, 4.29], [3.53, 5.98, 2.68], [1.68, 8.69, 9.38], [10.1, 4.41, 3.39], [6.69, 3.46, 1.8], [3.97, 4.12, 0.69], [0.21, 7.82, 7.05], [10.36, 3.77, 9.08], [8.55, 4.31, 7.25], [3.47, 6.07, 5.34], [5.5, 1.45, 3.45], [3.13, 1.17, 5.2], [5.05, 7.24, 7.53], [0.27, 3.85, 5.97], [9.81, 1.59, 5.5], [0.68, 3.3, 1.2], [4.53, 7.96, 10.17], [10.9, 7.48, 0.13], [0.61, 0.83, 2.21], [9.68, 10.46, 3.99], [4.17, 3.8, 3.91], [7.64, 4.09, 4.61], [9.14, 6.69, 9.32], [3.32, 3.66, 6.65], [8.7, 9.14, 1.85], [7.36, 0.45, 4.84], [6.15, 10.09, 8.09], [8.76, 9.28, 9.0], [3.91, 4.92, 9.18], [4.74, 1.37, 7.55], [4.92, 7.98, 1.97], [9.77, 1.14, 8.82], [6.73, 5.75, 9.25], [7.12, 7.92, 0.4], [1.06, 2.58, 3.92], [1.66, 4.9, 3.92], [1.75, 5.32, 10.59], [7.86, 6.43, 5.99], [5.16, 1.49, 0.68], [4.1, 10.81, 9.59], [7.9, 0.93, 2.31], [8.99, 10.28, 6.65], [1.31, 0.48, 10.31], [10.27, 10.0, 0.06], [3.01, 8.33, 3.88], [0.36, 7.13, 4.3], [1.35, 9.63, 5.6], [7.31, 0.24, 10.43]], "Si": [[7.55, 4.88, 6.03], [0.34, 4.02, 4.38], [3.29, 5.14, 4.04], [8.95, 0.23, 5.28], [1.26, 2.29, 2.29], [4.67, 10.81, 8.03], [3.45, 7.61, 2.5], [2.96, 4.28, 10.33], [6.74, 0.41, 3.33]]}}, "density": {"method": "The volume that VASP's r²SCAN+rVV10 gave after the learned potential's quench.", "known_error": "It was 4% from the measured density (root mean square) in 45 oxide glasses and dense films.", "g_per_cm3": 6.9}, "thermal_conductivity": {"method": "Calculated by the harmonic theory of Allen and Feldman, in r²SCAN+rVV10 without spin, by our plane-wave PAW DFT code. That relaxed the cell's atoms again at its volume, to 0.003 eV/Å, and found its force constants by perturbation theory, at 500 eV and Γ. They were interpolated to 4×4×4 wavevectors, with the long-ranged forces of the Born charges. A mode's diffusivity sums its couplings to the others by the heat flux, and we gave that sum's delta function a Gaussian's standard deviation of 1.2 meV, which is four spacings of the lower half of the modes. The modes have Bose–Einstein statistics, and the structure is frozen at every temperature. Anharmonicity, the long free paths of sound waves, any electrons' heat and a film's interfaces are left out.", "known_error": "It usually reads low, and it failed its check on films. For about 55 bulk oxide glasses at room temperature, it gave a median 0.8 of the measured value, and 0.65 to 1.1 for eight in ten. About a quarter of those were measured as diffusivities, which we multiplied by our own heat capacities. For 19 oxide and nitride films the median was 0.8 too, but that range was 0.5 to 1.6, and it predicted the changes between one laboratory's films no better than assuming none. In–Zn and In–Ga–Zn oxides read 0.45 to 0.75, and no oxide of Hf or Zr could be checked. Other temperatures are nearly unchecked, and the cold values can be much lower still, as Si₃N₄'s was at 100 K.", "at_300_k_w_per_m_k": 0.663, "along_x_y_and_z_at_300_k_w_per_m_k": [0.647, 0.706, 0.636], "by_temperature_w_per_m_k": {"100 K": 0.341, "150 K": 0.462, "200 K": 0.552, "250 K": 0.616, "300 K": 0.663, "400 K": 0.723, "500 K": 0.757, "600 K": 0.777}}, "dielectric_response": {"method": "Perturbation theory in r²SCAN+rVV10 by our DFT code, on a shifted 2×2×2 mesh, with the ions' part from the harmonic modes at Γ. One soft mode can dominate that part in a cell.", "known_error": "These weren't themselves checked against measurements. In 356 oxide cells both constants were a median 2% above those of a method in VASP, whose static constant erred by about 25% against measured oxides. That one was 1.6 to 1.8 times too high for five of nine films with much La or Zr, and only 0.4 to 0.6 of the four highest measured constants, those of Nb₂O₅, SrTa₂O₆, LaLuO₃ and a bismuth borate.", "electronic_dielectric_constant": 3.74, "static_dielectric_constant": 19.6, "mean_born_charges_e": {"Hf": 4.72, "La": 4.15, "O": -2.27, "Si": 3.5}}, "run_times": ["r²SCAN+rVV10 relaxation, perturbation theory with a field and Allen–Feldman sums in our DFT code (98 atoms): 599 s on 16 vCPUs (AMD EPYC)."]}